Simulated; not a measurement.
{"material": "amorphous Ba₂Sc₂O₅ on SiGe₃", "family": "amorphous insulators on silicon, germanium and other cubic channels", "design": {"channel": "SiGe3", "host": "Sc", "guest": "Ba", "share": 0.5, "nitrogen": 0}, "what": "one periodic stack of amorphous Ba₂Sc₂O₅ and SiGe₃(001), with two interfaces", "formula": "Ba26Sc26Ge64O81Si24", "method": "A stack is periodic, with two abrupt interfaces on SiGe₃(001), and has no native oxide, interlayer, hydrogen or fixed charge. The insulator has just enough extra anions to take the electrons of the faces' cut bonds. The channel is an unstrained, ordered cell of eight atoms, and not a random alloy. The insulator was melted and quenched between the faces by the learned potential PET-MAD, with every mass set to 25 u, under restraints that keep the channel whole, its back bonds free of anions, the anions apart and the film unpolarised. Then r²SCAN relaxed it for up to about eight steps at one k-point, with the channel's inner planes held, and lined up the two sides by the potentials at their atoms. The insulator's edges are medians over 6 cells of the glass alone, which PET-MAD quenched and r²SCAN relaxed. They are from PBE0 with 1/ε∞ of exact exchange, in one snapshot of PET-MAD's zero-point and 300 K vibrations. The channel's edges are HSE06's at r²SCAN's lattice, with the valence edge raised as spin–orbit coupling raises r²SCAN's. The code is our DFT code, but for the channel's lattice and spin–orbit shift and the glass's ε∞, which are VASP's.", "check_against_measurements": {"summary": "This method failed its check, against internal photoemission from one group on 12 channels and photoemission from seven groups on silicon. Between channels, a change in the insulator's conduction edge over the channel's valence edge was 0.68 eV off (root mean square), where 0.5 was allowed and predicting no change gives 0.70. A change of insulator was 0.69 eV off for electrons, against 0.64, and 0.87 for holes, against 0.92. Without silica, both were about twice as far off as predicting no change. Against internal photoemission, the conduction edges of insulators other than silica lay 0.5 eV too low on silicon, on average, and 0.5 eV too high on germanium. Barriers for holes were 0.7 eV too high on average, and Al₂O₃'s and HfO₂'s on silicon 0.9 to 2.3 eV too high. Nine of the alloy channels weren't compared, SiGe among them. The channel's gap, which the barrier for electrons subtracts, is unchecked, as are the density, the permittivity and the bonds.", "properties": {}}, "caveats": ["The potential feels no long-range field, and it sets where the ions near the interface end up, and so the interface's dipole. Melting eight pairs again in r²SCAN moved their mean barriers by up to 0.7 eV, and the standard errors leave that out.", "A stack has a gap if r²SCAN gives it over 0.3 eV at its one k-point. The others are averaged in, and the mean is unsound if they are the majority.", "By our own rule, a cell is partly crystallised if its cations' strongest Bragg peak is over half a perfect crystal's. Glassy ones have 0.15 to 0.4 of it, and some lie between.", "The hybrid's gaps of these glasses can miss those of real films by about 2 eV either way. Silica's is 9.9 eV against a measured 8.9 (Afanas'ev and Stesmans, 2000)."], "this_stack": {"electron_barrier_ev": 2.081, "hole_barrier_ev": 1.843, "r2scan_gap_at_one_k_point_ev": 1.175}, "mean_of_all_stacks": {"electron_barrier_ev": 2.012, "hole_barrier_ev": 1.912, "percent_with_a_gap": 70.0}, "partly_crystallised": false, "strongest_bragg_peak_of_the_cations": 0.317, "mean_atom_of_the_channel_faces": {"bonds_to_insulator_anions": 2.0, "bonds_to_insulator_cations": 0.062, "bonds_along_the_face": 0.0, "share_with_under_four_bonds": 0.0}, "largest_force_left_ev_angstrom": 0.099, "quench_ps": 13.8, "structure_from_learned_potential": {"lattice_angstrom": [[11.229, 0.0, 0.0], [0.0, 11.229, 0.0], [0.0, 0.0, 35.812]], "sites_fractional": [["Ge", 0.9828, 0.97, 0.39], ["Ge", 0.2918, 0.2752, 0.3952], ["Ge", 0.0272, 0.5102, 0.3853], ["Ge", 0.2486, 0.73, 0.3938], ["Ge", 0.5257, 0.0129, 0.3887], ["Ge", 0.7289, 0.2269, 0.3939], ["Ge", 0.4882, 0.4994, 0.3875], ["Ge", 0.7588, 0.7818, 0.3996], ["Ge", 0.3799, 0.1258, 0.3529], ["Ge", 0.3698, 0.6233, 0.3485], ["Ge", 0.8669, 0.1156, 0.3531], ["Ge", 0.8638, 0.6236, 0.3556], ["Si", 0.1427, 0.367, 0.3522], ["Si", 0.1376, 0.8747, 0.3544], ["Si", 0.6288, 0.3749, 0.3534], ["Si", 0.6398, 0.8807, 0.351], ["Si", 0.251, 0.0019, 0.3152], ["Si", 0.2473, 0.4971, 0.312], ["Si", 0.7515, 0.0002, 0.3114], ["Si", 0.7478, 0.498, 0.3148], ["Ge", 0.0014, 0.2477, 0.316], ["Ge", 0.001, 0.7516, 0.3163], ["Ge", 0.5031, 0.2532, 0.314], ["Ge", 0.5051, 0.7542, 0.3146], ["Ge", 0.1264, 0.1236, 0.2744], ["Ge", 0.3736, 0.3764, 0.2744], ["Ge", 0.1264, 0.6236, 0.2744], ["Ge", 0.3736, 0.8764, 0.2744], ["Ge", 0.6264, 0.1236, 0.2744], ["Ge", 0.8736, 0.3764, 0.2744], ["Ge", 0.6264, 0.6236, 0.2744], ["Ge", 0.8736, 0.8764, 0.2744], ["Ge", 0.0014, 0.9986, 0.2343], ["Ge", 0.2486, 0.2514, 0.2343], ["Ge", 0.0014, 0.4986, 0.2343], ["Ge", 0.2486, 0.7514, 0.2343], ["Ge", 0.5014, 0.9986, 0.2343], ["Ge", 0.7486, 0.2514, 0.2343], ["Ge", 0.5014, 0.4986, 0.2343], ["Ge", 0.7486, 0.7514, 0.2343], ["Ge", 0.3736, 0.1236, 0.1951], ["Ge", 0.3736, 0.6236, 0.1951], ["Ge", 0.8736, 0.1236, 0.1951], ["Ge", 0.8736, 0.6236, 0.1951], ["Si", 0.1264, 0.3764, 0.1951], ["Si", 0.1264, 0.8764, 0.1951], ["Si", 0.6264, 0.3764, 0.1951], ["Si", 0.6264, 0.8764, 0.1951], ["Si", 0.2486, 0.9986, 0.1568], ["Si", 0.2486, 0.4986, 0.1568], ["Si", 0.7486, 0.9986, 0.1568], ["Si", 0.7486, 0.4986, 0.1568], ["Ge", 0.0014, 0.2514, 0.1568], ["Ge", 0.0014, 0.7514, 0.1568], ["Ge", 0.5014, 0.2514, 0.1568], ["Ge", 0.5014, 0.7514, 0.1568], ["Ge", 0.1264, 0.1236, 0.1176], ["Ge", 0.3736, 0.3764, 0.1176], ["Ge", 0.1264, 0.6236, 0.1176], ["Ge", 0.3736, 0.8764, 0.1176], ["Ge", 0.6264, 0.1236, 0.1176], ["Ge", 0.8736, 0.3764, 0.1176], ["Ge", 0.6264, 0.6236, 0.1176], ["Ge", 0.8736, 0.8764, 0.1176], ["Ge", 0.0021, 0.9986, 0.0756], ["Ge", 0.2486, 0.2512, 0.0759], ["Ge", 0.9962, 0.5031, 0.0773], ["Ge", 0.2493, 0.7498, 0.077], ["Ge", 0.4978, 0.0044, 0.0774], ["Ge", 0.7525, 0.2491, 0.0769], ["Ge", 0.5015, 0.4996, 0.0764], ["Ge", 0.7466, 0.7548, 0.0758], ["Ge", 0.3684, 0.1202, 0.035], ["Ge", 0.3756, 0.6253, 0.0367], ["Ge", 0.8739, 0.1205, 0.0354], ["Ge", 0.8685, 0.6257, 0.0359], ["Si", 0.1235, 0.3812, 0.0392], ["Si", 0.1287, 0.8745, 0.0371], ["Si", 0.6328, 0.3793, 0.0386], ["Si", 0.6298, 0.8924, 0.0385], ["Si", 0.2639, 0.9709, 0.9966], ["Si", 0.2262, 0.5196, 0.0014], ["Si", 0.7334, 0.0217, 0.9952], ["Si", 0.7676, 0.4813, 0.9978], ["Ge", 0.9869, 0.269, 0.9987], ["Ge", 0.0121, 0.7385, 0.9975], ["Ge", 0.5233, 0.2369, 0.0012], ["Ge", 0.4916, 0.7793, 0.0022], ["O", 0.3154, 0.7376, 0.4383], ["Sc", 0.0021, 0.9092, 0.8203], ["Sc", 0.5987, 0.587, 0.5474], ["Ba", 0.9023, 0.5525, 0.8282], ["Sc", 0.1237, 0.7281, 0.6611], ["O", 0.9113, 0.8371, 0.4137], ["O", 0.0833, 0.757, 0.4771], ["O", 0.2897, 0.4817, 0.6598], ["Sc", 0.4252, 0.2309, 0.8534], ["O", 0.9541, 0.7317, 0.6799], ["O", 0.561, 0.737, 0.9612], ["O", 0.6167, 0.6964, 0.8299], ["Ba", 0.6745, 0.9569, 0.8266], ["O", 0.7823, 0.9731, 0.9561], ["Sc", 0.7458, 0.7792, 0.5055], ["O", 0.2396, 0.2221, 0.4376], ["O", 0.883, 0.9102, 0.5077], ["Sc", 0.4652, 0.7535, 0.8555], ["Sc", 0.2942, 0.9245, 0.6344], ["O", 0.5933, 0.1758, 0.87], ["O", 0.3339, 0.1026, 0.8819], ["O", 0.6982, 0.4959, 0.7818], ["O", 0.9567, 0.3653, 0.7898], ["O", 0.6884, 0.4484, 0.8638], ["O", 0.3408, 0.3694, 0.8795], ["Sc", 0.8157, 0.3678, 0.75], ["O", 0.8487, 0.227, 0.8616], ["Ba", 0.7237, 0.2916, 0.9236], ["O", 0.1294, 0.6235, 0.9896], ["O", 0.6244, 0.9765, 0.615], ["O", 0.6417, 0.3573, 0.7151], ["Ba", 0.8582, 0.7609, 0.7451], ["O", 0.8694, 0.3796, 0.9878], ["O", 0.8631, 0.9127, 0.8591], ["O", 0.6849, 0.8033, 0.4422], ["O", 0.6696, 0.6674, 0.7064], ["O", 0.6889, 0.4401, 0.5303], ["O", 0.8445, 0.4792, 0.64], ["Ba", 0.4027, 0.0908, 0.4832], ["Ba", 0.8783, 0.4778, 0.5715], ["O", 0.5342, 0.1591, 0.5493], ["Ba", 0.0535, 0.8193, 0.5658], ["O", 0.3728, 0.8799, 0.9835], ["O", 0.8703, 0.9156, 0.5965], ["Ba", 0.2301, 0.7323, 0.7842], ["O", 0.8657, 0.5169, 0.721], ["Sc", 0.2489, 0.0218, 0.8321], ["O", 0.9934, 0.7426, 0.8007], ["Sc", 0.0186, 0.9257, 0.4751], ["O", 0.1147, 0.5571, 0.871], ["Ba", 0.5905, 0.8857, 0.6828], ["Sc", 0.5757, 0.5245, 0.823], ["O", 0.4907, 0.4642, 0.5699], ["Ba", 0.4856, 0.5257, 0.9418], ["O", 0.7547, 0.7686, 0.6433], ["Ba", 0.518, 0.2023, 0.7588], ["O", 0.3695, 0.9525, 0.5844], ["O", 0.4245, 0.8703, 0.4937], ["Sc", 0.6989, 0.8166, 0.5917], ["Ba", 0.7494, 0.7728, 0.9183], ["O", 0.9814, 0.7497, 0.9492], ["O", 0.3864, 0.055, 0.6547], ["Sc", 0.6111, 0.5241, 0.7323], ["O", 0.764, 0.6828, 0.5557], ["Ba", 0.494, 0.0147, 0.9237], ["Sc", 0.8025, 0.0819, 0.7398], ["Ba", 0.0681, 0.4336, 0.6944], ["O", 0.8015, 0.2797, 0.4332], ["Ba", 0.9663, 0.0567, 0.9034], ["O", 0.8525, 0.9742, 0.6958], ["O", 0.3683, 0.6614, 0.8972], ["Sc", 0.8991, 0.8819, 0.6505], ["Ba", 0.7679, 0.0713, 0.5519], ["O", 0.4376, 0.5384, 0.7316], ["Ba", 0.2061, 0.3293, 0.7918], ["O", 0.7685, 0.2809, 0.5834], ["O", 0.0983, 0.6554, 0.6129], ["O", 0.115, 0.9369, 0.8643], ["O", 0.2036, 0.0144, 0.9586], ["O", 0.4643, 0.9362, 0.4257], ["Sc", 0.595, 0.3182, 0.5687], ["Ba", 0.1951, 0.8069, 0.9129], ["O", 0.7472, 0.2196, 0.7861], ["O", 0.2604, 0.4616, 0.9618], ["Sc", 0.4946, 0.0847, 0.6028], ["O", 0.5318, 0.719, 0.5838], ["O", 0.3529, 0.8659, 0.8334], ["Ba", 0.258, 0.2377, 0.9353], ["O", 0.1593, 0.9423, 0.7862], ["O", 0.3957, 0.3885, 0.41], ["O", 0.025, 0.2552, 0.9507], ["O", 0.2881, 0.7452, 0.5415], ["O", 0.8876, 0.2319, 0.7194], ["O", 0.013, 0.046, 0.4318], ["Sc", 0.3355, 0.6088, 0.6932], ["Ba", 0.7535, 0.271, 0.6537], ["Sc", 0.979, 0.6621, 0.447], ["O", 0.8456, 0.6474, 0.4783], ["O", 0.6362, 0.1276, 0.9837], ["O", 0.1715, 0.9654, 0.4985], ["O", 0.3917, 0.5866, 0.825], ["Ba", 0.105, 0.0699, 0.7299], ["O", 0.3249, 0.7629, 0.659], ["Ba", 0.3233, 0.5872, 0.5944], ["O", 0.2078, 0.2671, 0.7251], ["Sc", 0.2559, 0.8066, 0.4917], ["Sc", 0.6867, 0.2887, 0.8362], ["O", 0.9841, 0.4803, 0.4325], ["Sc", 0.5046, 0.7649, 0.4527], ["Sc", 0.9299, 0.1993, 0.8122], ["O", 0.3524, 0.157, 0.8073], ["O", 0.6394, 0.8872, 0.539], ["O", 0.1163, 0.6379, 0.4015], ["O", 0.5784, 0.6747, 0.4983], ["Ba", 0.0293, 0.5017, 0.9327], ["O", 0.7224, 0.5177, 0.9567], ["O", 0.5435, 0.6002, 0.4206], ["Sc", 0.291, 0.5331, 0.8672], ["O", 0.6399, 0.0162, 0.7431], ["O", 0.5403, 0.25, 0.6216], ["O", 0.9041, 0.021, 0.7821], ["Ba", 0.7022, 0.4813, 0.4618], ["O", 0.5727, 0.8667, 0.8839], ["Sc", 0.8118, 0.6145, 0.6717], ["Ba", 0.3949, 0.2955, 0.6742], ["O", 0.1111, 0.9031, 0.6442], ["Sc", 0.4568, 0.8377, 0.5494], ["O", 0.5243, 0.3398, 0.816], ["O", 0.0941, 0.1571, 0.8234], ["O", 0.6151, 0.1274, 0.4111], ["O", 0.1761, 0.6418, 0.7127], ["Ba", 0.023, 0.261, 0.4536], ["O", 0.4907, 0.2871, 0.9556]]}, "structure_after_r2scan": {"lattice_angstrom": [[11.229, 0.0, 0.0], [0.0, 11.229, 0.0], [0.0, 0.0, 35.812]], "sites_fractional": [["Ge", 0.9803, 0.97, 0.3909], ["Ge", 0.2872, 0.2736, 0.3953], ["Ge", 0.0245, 0.5119, 0.3852], ["Ge", 0.2431, 0.728, 0.3931], ["Ge", 0.5246, 0.0125, 0.3897], ["Ge", 0.7275, 0.2268, 0.3931], ["Ge", 0.4843, 0.4954, 0.3875], ["Ge", 0.7569, 0.7799, 0.3978], ["Ge", 0.3782, 0.1242, 0.3537], ["Ge", 0.3682, 0.6222, 0.3487], ["Ge", 0.8659, 0.1138, 0.3531], ["Ge", 0.863, 0.6228, 0.3551], ["Si", 0.1402, 0.3693, 0.3524], ["Si", 0.1355, 0.8762, 0.3551], ["Si", 0.6278, 0.375, 0.3535], ["Si", 0.6366, 0.8815, 0.351], ["Si", 0.2503, 0.0017, 0.3149], ["Si", 0.2469, 0.497, 0.3116], ["Si", 0.7504, 0.999, 0.3111], ["Si", 0.7469, 0.4971, 0.3143], ["Ge", 0.0012, 0.2473, 0.3157], ["Ge", 0.0005, 0.7522, 0.3162], ["Ge", 0.5022, 0.2521, 0.3141], ["Ge", 0.504, 0.7531, 0.3143], ["Ge", 0.1264, 0.1236, 0.2744], ["Ge", 0.3736, 0.3764, 0.2744], ["Ge", 0.1264, 0.6236, 0.2744], ["Ge", 0.3736, 0.8764, 0.2744], ["Ge", 0.6264, 0.1236, 0.2744], ["Ge", 0.8736, 0.3764, 0.2744], ["Ge", 0.6264, 0.6236, 0.2744], ["Ge", 0.8736, 0.8764, 0.2744], ["Ge", 0.0014, 0.9986, 0.2343], ["Ge", 0.2486, 0.2514, 0.2343], ["Ge", 0.0014, 0.4986, 0.2343], ["Ge", 0.2486, 0.7514, 0.2343], ["Ge", 0.5014, 0.9986, 0.2343], ["Ge", 0.7486, 0.2514, 0.2343], ["Ge", 0.5014, 0.4986, 0.2343], ["Ge", 0.7486, 0.7514, 0.2343], ["Ge", 0.3736, 0.1236, 0.1951], ["Ge", 0.3736, 0.6236, 0.1951], ["Ge", 0.8736, 0.1236, 0.1951], ["Ge", 0.8736, 0.6236, 0.1951], ["Si", 0.1264, 0.3764, 0.1951], ["Si", 0.1264, 0.8764, 0.1951], ["Si", 0.6264, 0.3764, 0.1951], ["Si", 0.6264, 0.8764, 0.1951], ["Si", 0.2486, 0.9986, 0.1568], ["Si", 0.2486, 0.4986, 0.1568], ["Si", 0.7486, 0.9986, 0.1568], ["Si", 0.7486, 0.4986, 0.1568], ["Ge", 0.0014, 0.2514, 0.1568], ["Ge", 0.0014, 0.7514, 0.1568], ["Ge", 0.5014, 0.2514, 0.1568], ["Ge", 0.5014, 0.7514, 0.1568], ["Ge", 0.1264, 0.1236, 0.1176], ["Ge", 0.3736, 0.3764, 0.1176], ["Ge", 0.1264, 0.6236, 0.1176], ["Ge", 0.3736, 0.8764, 0.1176], ["Ge", 0.6264, 0.1236, 0.1176], ["Ge", 0.8736, 0.3764, 0.1176], ["Ge", 0.6264, 0.6236, 0.1176], ["Ge", 0.8736, 0.8764, 0.1176], ["Ge", 0.0014, 0.9986, 0.0764], ["Ge", 0.2483, 0.2509, 0.0767], ["Ge", 0.9963, 0.5022, 0.0776], ["Ge", 0.2495, 0.7482, 0.0776], ["Ge", 0.4988, 0.0031, 0.0778], ["Ge", 0.7527, 0.2489, 0.0771], ["Ge", 0.5013, 0.499, 0.0771], ["Ge", 0.7467, 0.754, 0.0766], ["Ge", 0.3681, 0.1198, 0.0362], ["Ge", 0.3748, 0.6226, 0.0372], ["Ge", 0.8731, 0.1188, 0.0355], ["Ge", 0.8665, 0.6241, 0.0363], ["Si", 0.1241, 0.3799, 0.0394], ["Si", 0.1272, 0.8729, 0.0384], ["Si", 0.6309, 0.3784, 0.0389], ["Si", 0.6285, 0.8881, 0.0387], ["Si", 0.2642, 0.9692, 0.9991], ["Si", 0.2263, 0.5184, 0.0014], ["Si", 0.7289, 0.0206, 0.9961], ["Si", 0.7657, 0.4792, 0.9978], ["Ge", 0.9851, 0.269, 0.9994], ["Ge", 0.013, 0.7356, 0.9988], ["Ge", 0.5206, 0.2362, 0.0019], ["Ge", 0.4903, 0.7745, 0.0026], ["O", 0.3105, 0.7388, 0.4372], ["Sc", 0.9788, 0.8955, 0.8216], ["Sc", 0.5814, 0.575, 0.5471], ["Ba", 0.8783, 0.5271, 0.8283], ["Sc", 0.107, 0.7107, 0.6639], ["O", 0.906, 0.8366, 0.4129], ["O", 0.0747, 0.7558, 0.4759], ["O", 0.2602, 0.4713, 0.6601], ["Sc", 0.4015, 0.2136, 0.8533], ["O", 0.9354, 0.7072, 0.6819], ["O", 0.555, 0.7325, 0.9611], ["O", 0.5941, 0.6781, 0.8277], ["Ba", 0.6535, 0.9432, 0.8255], ["O", 0.7763, 0.9734, 0.9567], ["Sc", 0.7381, 0.7659, 0.5077], ["O", 0.2339, 0.2205, 0.4375], ["O", 0.8751, 0.8983, 0.5096], ["Sc", 0.4468, 0.7385, 0.8545], ["Sc", 0.2777, 0.9082, 0.638], ["O", 0.5714, 0.1593, 0.8693], ["O", 0.3137, 0.0854, 0.8835], ["O", 0.6742, 0.4653, 0.7835], ["O", 0.9362, 0.3414, 0.7896], ["O", 0.6512, 0.4328, 0.8663], ["O", 0.3246, 0.3554, 0.8801], ["Sc", 0.7939, 0.3438, 0.7498], ["O", 0.8252, 0.2269, 0.8613], ["Ba", 0.7127, 0.2836, 0.9225], ["O", 0.1291, 0.6219, 0.9903], ["O", 0.6091, 0.9641, 0.616], ["O", 0.6286, 0.3288, 0.7159], ["Ba", 0.8287, 0.743, 0.7468], ["O", 0.8673, 0.3775, 0.9889], ["O", 0.8433, 0.9149, 0.8612], ["O", 0.6827, 0.7896, 0.4405], ["O", 0.6393, 0.6402, 0.7059], ["O", 0.6722, 0.4288, 0.5308], ["O", 0.8298, 0.4568, 0.6428], ["Ba", 0.3887, 0.0833, 0.4853], ["Ba", 0.8571, 0.466, 0.5742], ["O", 0.5124, 0.1445, 0.5506], ["Ba", 0.0405, 0.8106, 0.5665], ["O", 0.3708, 0.8765, 0.9858], ["O", 0.8556, 0.8988, 0.5987], ["Ba", 0.1982, 0.7136, 0.7872], ["O", 0.8397, 0.4983, 0.7233], ["Sc", 0.2269, 0.0018, 0.8319], ["O", 0.9612, 0.7267, 0.8032], ["Sc", 0.0108, 0.9229, 0.477], ["O", 0.094, 0.533, 0.8698], ["Ba", 0.5692, 0.8635, 0.6832], ["Sc", 0.5487, 0.506, 0.8231], ["O", 0.4714, 0.4531, 0.5694], ["Ba", 0.4863, 0.5223, 0.938], ["O", 0.7372, 0.7485, 0.6446], ["Ba", 0.4924, 0.1789, 0.7586], ["O", 0.3521, 0.9365, 0.5876], ["O", 0.4156, 0.8625, 0.4943], ["Sc", 0.6844, 0.8027, 0.5931], ["Ba", 0.7478, 0.7777, 0.9173], ["O", 0.9797, 0.7489, 0.951], ["O", 0.3742, 0.0358, 0.6577], ["Sc", 0.5909, 0.494, 0.7325], ["O", 0.7487, 0.6689, 0.557], ["Ba", 0.4861, 0.0057, 0.9227], ["Sc", 0.7786, 0.0607, 0.7406], ["Ba", 0.0432, 0.4172, 0.6947], ["O", 0.7986, 0.2796, 0.4327], ["Ba", 0.9685, 0.0618, 0.8999], ["O", 0.8327, 0.9485, 0.6983], ["O", 0.3505, 0.6489, 0.8969], ["Sc", 0.8824, 0.8589, 0.6527], ["Ba", 0.7521, 0.0574, 0.5533], ["O", 0.4164, 0.4872, 0.7282], ["Ba", 0.1793, 0.3079, 0.791], ["O", 0.7474, 0.2665, 0.5839], ["O", 0.0843, 0.6508, 0.6137], ["O", 0.0988, 0.9115, 0.865], ["O", 0.2031, 0.0142, 0.9615], ["O", 0.4681, 0.9359, 0.4275], ["Sc", 0.5736, 0.3046, 0.5696], ["Ba", 0.196, 0.8105, 0.9159], ["O", 0.7237, 0.1961, 0.7869], ["O", 0.2621, 0.4609, 0.962], ["Sc", 0.476, 0.0701, 0.6051], ["O", 0.5172, 0.7077, 0.5841], ["O", 0.335, 0.8514, 0.8324], ["Ba", 0.2556, 0.234, 0.9376], ["O", 0.1337, 0.9268, 0.7867], ["O", 0.3939, 0.3834, 0.4098], ["O", 0.0226, 0.2537, 0.9519], ["O", 0.2785, 0.734, 0.5408], ["O", 0.867, 0.2077, 0.7198], ["O", 0.0088, 0.0429, 0.4333], ["Sc", 0.3168, 0.5884, 0.6953], ["Ba", 0.7329, 0.2459, 0.6541], ["Sc", 0.9673, 0.6605, 0.4468], ["O", 0.8423, 0.6361, 0.4808], ["O", 0.6306, 0.125, 0.9855], ["O", 0.1639, 0.9604, 0.5006], ["O", 0.3681, 0.5699, 0.825], ["Ba", 0.0763, 0.0462, 0.727], ["O", 0.3085, 0.7455, 0.6617], ["Ba", 0.3102, 0.5817, 0.5962], ["O", 0.1809, 0.2464, 0.7241], ["Sc", 0.2469, 0.7999, 0.4916], ["Sc", 0.66, 0.275, 0.8354], ["O", 0.98, 0.4792, 0.4318], ["Sc", 0.4996, 0.7602, 0.4528], ["Sc", 0.9033, 0.1798, 0.8128], ["O", 0.3252, 0.1389, 0.8078], ["O", 0.6289, 0.8742, 0.5401], ["O", 0.1112, 0.6391, 0.402], ["O", 0.5721, 0.6667, 0.4978], ["Ba", 0.0194, 0.5, 0.9335], ["O", 0.7238, 0.5168, 0.9566], ["O", 0.5349, 0.594, 0.4216], ["Sc", 0.2714, 0.5178, 0.8679], ["O", 0.6171, 0.9916, 0.7446], ["O", 0.5181, 0.2378, 0.6225], ["O", 0.8797, 0.0009, 0.7828], ["Ba", 0.6927, 0.4753, 0.4626], ["O", 0.5548, 0.85, 0.8838], ["Sc", 0.7893, 0.5937, 0.6735], ["Ba", 0.3713, 0.2866, 0.6762], ["O", 0.0943, 0.8888, 0.6507], ["Sc", 0.443, 0.8287, 0.5504], ["O", 0.497, 0.3207, 0.8154], ["O", 0.0619, 0.1309, 0.8294], ["O", 0.6129, 0.1296, 0.4105], ["O", 0.1608, 0.6254, 0.7161], ["Ba", 0.0167, 0.2619, 0.4525], ["O", 0.4865, 0.285, 0.9566]]}, "definitions": "The barrier for holes is the channel's valence edge less the insulator's, and that for electrons is the insulator's conduction edge less the channel's. By our own rule, the glass's valence edge passes over one filled level for every 20 anions, which in oxides usually puts it 0.2 to 0.7 eV under the highest, and with nitrogen can put it further. Its conduction edge passes over up to as many empty levels that are spread over fewer than ten atoms.", "run_times": ["r²SCAN and HSE06 on the channel's crystal in our DFT code (8 atoms): 227 s on 16 vCPUs (AMD EPYC).", "melt, quench and vibrations of the glass with PET-MAD, 6 runs (99 atoms): 822 to 1,920 s each on 4 vCPUs (AMD EPYC, Intel Xeon).", "r²SCAN relaxation of the glass in our DFT code, 6 runs (99 atoms): 348 to 1,163 s each on 16 vCPUs (Intel Xeon).", "levels of the glass in our DFT code, once with HSE06 and twice with dielectric-dependent PBE0, 6 runs (99 atoms): 363 to 711 s each on 16 vCPUs (AMD EPYC, Intel Xeon).", "melt and quench of the insulator on the channel with PET-MAD, 10 runs (221 atoms): 769 to 3,725 s each on 16 vCPUs (AMD EPYC).", "r²SCAN relaxation of the stack in our DFT code, 10 runs (221 atoms): 287 to 853 s each on 16 vCPUs (AMD EPYC, Intel Xeon)."]}